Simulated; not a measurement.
{"formula": "Pd3Ag2Al", "space_group": "Cmmm", "property": "electric field gradients and quadrupole couplings", "method": {"name": "r²SCAN", "program": "our DFT code", "known_error": "In our tests on 74 crystals, 83 quadrupole couplings of various elements lay typically 10% from the measured ones, and within 25% four times in five, though small ones can be far off."}, "notes": ["The gradients are for atoms at rest. Vzz is the tensor's principal value of largest size. A coupling is the size of eQVzz/h, for the isotope's tabulated quadrupole moment Q (Stone, IAEA, INDC(NDS)-0833, 2021). A site's number counts its element's sites in the structure's order."], "caution": "Some of these results are doubtful; see the notes after them.", "values": {"sites": {"Pd1": {"Vzz_1e21_V_per_m2": -3.76, "asymmetry": 0.3, "isotope": "105Pd", "quadrupole_coupling_size_MHz": 59.9, "highest_NQR_line_MHz": 17.7}, "Pd2": {"Vzz_1e21_V_per_m2": 4.04, "asymmetry": 0.76, "isotope": "105Pd", "quadrupole_coupling_size_MHz": 64.5, "highest_NQR_line_MHz": 17.8}, "Ag1": {"Vzz_1e21_V_per_m2": 2.5, "asymmetry": 0.63}, "Ag2": {"Vzz_1e21_V_per_m2": -0.87, "asymmetry": 0.15}, "Ag3": {"Vzz_1e21_V_per_m2": 1.49, "asymmetry": 0.5}, "Al": {"Vzz_1e21_V_per_m2": -0.68, "asymmetry": 0.05, "Vzz_axis": "along c", "isotope": "27Al", "quadrupole_coupling_size_MHz": 2.39, "highest_NQR_line_MHz": 0.718}}}, "structure": {"cell": {"a": 4.19, "b": 12.551, "c": 7.031}, "sites": [["Pd", "4k", 0, 0, 0.2637], ["Pd", "8n", 0, 0.326, 0.2789], ["Ag", "2b", 0.5, 0, 0], ["Ag", "2c", 0.5, 0, 0.5], ["Ag", "4i", 0, 0.1666, 0], ["Al", "4j", 0, 0.1604, 0.5]], "relaxed_in": "r²SCAN", "starting_structure": "a calculated one from the Alexandria database"}, "ground_state": {"method": "r²SCAN", "program": "our DFT code", "energy_above_hull_meV_per_atom": 23, "magnetic_order": "none"}, "notes_on_the_results": {"notes": ["By Löwdin's projections, Al's p orbital along the axis of Vzz holds 0.80 electrons, and the two across it 0.71 each on average. These counts move charge from anions to cations, so they compare only between sites with like neighbours, and to about 0.03 electron. In our tests an imbalance of under 0.2 electron followed the gradient poorly.", "The gradient at Pd1 and Pd2 is what is left of large parts that cancel. In our repeats of gradients over 0.3 × 10²¹ V/m² that passed our other checks, our DFT code's and VASP's sizes differed by over a quarter at 3 of 36 sites of Pd and 12 of 55 of Pt.", "At Pd1, Pd2, Ag1, Ag2 and Ag3, a coarser mesh of k-points may change the gradient by up to a quarter, or by 0.04 × 10²¹ V/m² where it is small."]}, "run_times": {"this_property": ["Our DFT code, r²SCAN single point with electric field gradients (12 atoms, 1,050 k-points): 19 s on 16 vCPUs (AMD EPYC).", "Our DFT code, r²SCAN single point with electric field gradients (12 atoms, 480 k-points): 39 s on 4 vCPUs (Intel Xeon).", "Our DFT code, r²SCAN single point (12 atoms, 480 k-points): 61 s on 4 vCPUs (Intel Xeon).", "Together these used 12 vCPU-minutes."]}}